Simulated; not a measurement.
{"formula": "MgFeGe", "space_group": "P4/nmm", "property": "magnetic moments under pressure", "method": {"name": "r²SCAN, from cells of slightly less and more volume with the shape and atoms relaxed, at 0 K", "program": "dft", "known_error": "In our tests of r²SCAN on three strongly magnetic metals, the net moment's fall with pressure was within 12% of the measured one in two of them, but three times too small in YFe₂, and in 29 crystals whose d ln m/d ln V was 1 or more, another meta-GGA found no magnetic order in half, and typically differed by a factor of two in the rest."}, "notes": ["The remaining notes are on the crystal's structure and ground state.", "r²SCAN puts the magnetic metals Cr, Fe and Co too low in energy beside many of their compounds, so one that has been made can seem unstable, most of all where that element is among its competing phases.", "r²SCAN can give a metal moments that are too large, or that the real one lacks, and can choose the wrong order."], "structure": {"origin_choice": 2, "cell": {"a": 3.816, "c": 6.598}, "sites": [["Mg", "2c", 0.25, 0.25, 0.3361], ["Fe", "2a", 0.75, 0.25, 0], ["Ge", "2c", 0.25, 0.25, 0.753]], "relaxed_in": "r²SCAN", "starting_structure": "a calculated one, made by putting other elements into a structure from the Materials Project or the Crystallography Open Database and relaxing it with the learned potential PET-OMat"}, "values": {"log_moment_slope_with_log_volume": 0.69, "hydrostatic_bulk_modulus_GPa": 87.3}, "ground_state": {"method": "r²SCAN", "program": "dft", "energy_above_hull_meV_per_atom": 43, "magnetic_order": "ferromagnetic"}, "notes_on_the_results": {"notes": ["With 2% less and more volume (steps of 0.02 in ln V), and the shape and atoms relaxed, in the same magnetic order, the pressure changes by +1.81 and −1.68 GPa, which is a bulk modulus of 87.3 GPa. Each 1% of volume changes a by 0.33% and c by 0.34%.", "The integral of the spin density's size, which is 1.01 μB per atom, changes by −1.42% when squeezed and by +1.34% when stretched, so d ln m/d ln V is 0.69. The net moment changes by −0.039 and +0.036 μB per formula unit."]}, "run_times": {"this_property": ["r²SCAN relaxation in a fixed cell, 5 runs (6 atoms, 968 k-points, spin-polarised): from 10 s (1 step) to 24 s (4 steps) on 16 vCPUs (Intel Xeon), summing to 78 s."]}}